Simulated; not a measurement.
{"formula": "NaInGa2Cl8", "space_group": "P-3", "property": "Bader charges", "method": {"name": "r²SCAN+rVV10, with Bader's analysis of the density", "program": "our DFT code", "known_error": "In our tests on over 100 crystals, our DFT code's and VASP's mean charges of an element differed by 0.01 e in the median, and by about 0.3 e at most, in perchlorates, where our DFT code's match a calculation with all the electrons."}, "notes": ["A Bader charge is not an oxidation state: in a salt it's usually smaller, and in an alloy it also counts how the atoms share the space.", "Our own script averages the atoms' charges, and gives any maximum of the density on a bond between two like atoms of a non-metal or metalloid to those atoms.", "The remaining notes are on the crystal's structure and ground state.", "The gap of a halide in r²SCAN+rVV10 is typically 25 to 35% too narrow, by our tests."], "values": {"mean_charges_e": {"Na": 0.88, "In": 0.85, "Ga": 1.65, "Cl": -0.63}, "mean_basin_volumes_Å3": {"Na": 9.0, "In": 32.7, "Ga": 10.8, "Cl": 31.7}}, "structure": {"cell": {"a": 6.297, "c": 9.238}, "sites": [["Na", "1a", 0, 0, 0], ["In", "1b", 0, 0, 0.5], ["Ga", "2d", "1/3", "2/3", 0.2594], ["Cl", "2d", "1/3", "2/3", 0.4952], ["Cl", "6g", 0.001, 0.339, 0.187]], "relaxed_in": "r²SCAN+rVV10", "starting_structure": "a calculated one from the Alexandria database"}, "ground_state": {"method": "r²SCAN+rVV10", "program": "our DFT code", "energy_above_hull_meV_per_atom": 5, "magnetic_order": "none"}, "run_times": {"this_property": ["Our DFT code, r²SCAN+rVV10 single point with Bader charges (12 atoms, 150 k-points): 6 s on 16 vCPUs (AMD EPYC)."]}}